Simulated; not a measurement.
{"formula": "Ba3Sn5", "space_group": "Fdd2", "property": "relaxed structure and formation energy", "method": {"name": "r²SCAN", "program": "dft", "known_error": "On alloys and other crystals with few anions or none in our tests, it missed measured formation enthalpies by 0.05 eV per atom and volumes by 1.5% on average. Its competing phases and elements may have used any of our builds. Put on one zero, their energies agreed within 0.13 meV per atom in nine of ten, but about one magnetic run in fifty ended in another state."}, "notes": ["A learned potential took the relaxation's first steps, and DFT finished it. No distortion of lower symmetry was looked for, except any that an order of spins or orbitals brings, so the crystal may be unstable against one.", "The values with spin–orbit coupling rest on a further run, with no atom moved. All the others leave it out.", "The hull is built from a list of measured and predicted phases of these elements, in the same method. Most of those were relaxed by a learned potential and then loosely by DFT, which in a few left the potential's cell as it was.", "The states at the Fermi level are averaged over about 0.1 eV.", "A label such as Ba1 counts that element's sites, in the structure's order.", "The formation energy is relative to bcc Ba and grey Sn.", "r²SCAN puts grey tin, the reference for Sn, about 0.1 eV per atom too far below white tin, the metal (against the real difference in Mehl et al., arXiv:2010.07168). So a metal's formation energy can be about 0.1 eV too high for each Sn atom, as our fit to measured intermetallics also finds, with a wide scatter. That changes its energy above the hull only where elemental Sn is a competing phase."], "values": {"formation_energy_eV_per_atom": -0.678, "energy_above_hull_meV_per_atom": 56, "cohesive_energy_eV_per_atom": 3.48, "band_gap_eV": 0.0, "states_at_fermi_level_per_eV_per_atom": 0.31, "unenhanced_sommerfeld_coefficient_mJ_per_K2_per_mol_of_atoms": 0.73, "density_g_per_cm3": 5.5, "volume_Å3_per_atom": 37.92, "magnetic_order": "none", "formation_energy_with_spin_orbit_eV_per_atom": -0.682, "band_gap_with_spin_orbit_eV": 0.0, "states_at_fermi_level_with_spin_orbit_per_eV_per_atom": 0.3, "dimensions_of_bonding": 3, "is_polar": true, "nearest_neighbours_Å": {"Sn–Sn": 2.86, "Ba–Sn": 3.65}, "neighbours": {"Ba1": "10 Sn at 3.65 to 3.80 Å", "Ba2": "10 Sn at 3.65 to 3.94 Å", "Sn1": "2 Sn at 2.88 Å (110° apart) and 6 Ba (2 at 3.65, 2 at 3.74 and 2 at 3.94 Å)", "Sn2": "2 Sn at 2.86 and 2.90 Å (114° apart) and 6 Ba at 3.65 to 3.87 Å", "Sn3": "3 Sn (1 at 2.86, 1 at 2.88 and 1 at 2.90 Å) and 6 Ba at 3.69 to 3.82 Å"}, "lowest_mixture_of_other_formulas": [{"formula": "BaSn2", "space_group": "P-3m1", "share_of_atoms": 0.75, "formation_energy_eV_per_atom": -0.696, "structure_is_from": "the Materials Project"}, {"formula": "BaSn", "space_group": "Cmcm", "share_of_atoms": 0.25, "formation_energy_eV_per_atom": -0.846, "structure_is_from": "the Materials Project"}], "energy_above_that_mixture_meV_per_atom": 56}, "measured": ["Measured on Ba3Sn5 (Cmcm): volume 34.51 Å³/atom (diffraction)."], "structure": {"cell": {"a": 6.973, "b": 21.027, "c": 16.549}, "sites": [["Ba", "8a", 0, 0, 0], ["Ba", "16b", 0.0123, 0.1704, 0.4998], ["Sn", "8a", 0, 0, 0.5648], ["Sn", "16b", 0.0035, 0.3336, 0.5866], ["Sn", "16b", 0.0202, 0.1677, 0.9142]], "relaxed_in": "r²SCAN", "before_relaxation": {"source": "a calculated one from the Alexandria database", "space_group": "Fdd2", "cell": {"a": 6.988, "b": 21.078, "c": 16.555}, "sites": [["Ba", "8a", 0, 0, 0], ["Ba", "16b", 0.0086, 0.171, 0.4987], ["Sn", "8a", 0, 0, 0.56], ["Sn", "16b", 0.0094, 0.3324, 0.5874], ["Sn", "16b", 0.0203, 0.1671, 0.9131]]}}, "notes_on_the_results": {"notes": ["Another structure of this formula, a measured one (COD 1537176) in space group Cmcm, lies 45 meV per atom below the crystal. That structure has a formation energy of −0.723 eV per atom and 35.6 Å³ per atom, and is listed with 16 atoms in its primitive cell. On its own mesh of k-points, that structure's gap is zero in r²SCAN.", "No moments survive from a start with parallel spins.", "With spin–orbit coupling it has no gap, as the last band that the electrons could fill and the next overlap by at least 0.13 eV. Without it there is none, as they overlap by at least 0.12 eV. The two overlaps come from different k-points, so a change in them needn't all be the coupling's. With so many states at the Fermi level, that doesn't mean that it is near a gap."]}, "run_times": {"relaxation_and_ground_state": ["The learned potential PET-MAD, first guess at the structure, which DFT may not use (16 atoms): 20 s on 4 vCPUs (AMD EPYC).", "r²SCAN single point, 2 runs (16 atoms): 53 s (75 k-points, light settings) and 66 s (24 k-points, spin-polarised) on 4 vCPUs (Intel Xeon).", "r²SCAN single point (16 atoms, 75 k-points, spin-polarised, light settings): 42 s on 16 vCPUs (Intel Xeon).", "r²SCAN relaxation, 2 runs (16 atoms): 34 s (160 k-points, 2 steps) and 66 s (81 k-points, 8 steps) on 16 vCPUs (Intel Xeon).", "r²SCAN single point with band energies (16 atoms, 81 k-points, bands at 95 k-points): 74 s on 16 vCPUs (Intel Xeon).", "r²SCAN single point with density of states (16 atoms, 45 k-points, 360-point k-mesh for the density of states): 67 s on 16 vCPUs (Intel Xeon).", "r²SCAN+SOC single point with density of states (16 atoms, 45 k-points, 360-point k-mesh for the density of states): 15 min on 16 vCPUs (Intel Xeon).", "r²SCAN+SOC single point with band energies (16 atoms, 45 k-points, bands at 12 k-points): 72 s on 16 vCPUs (Intel Xeon).", "Together these used 5.7 vCPU-hours."]}}